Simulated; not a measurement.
{"formula": "CsCrF4", "space_group": "P-62m", "property": "orbital make-up of the electronic states", "method": {"name": "r²SCAN+U (U = 1 eV on Cr), with Löwdin's projections of the states", "program": "our DFT code", "known_error": "In our tests on eleven compounds of Cr to Ni, VASP's U, which acts on other orbitals than our DFT code's, gave the d states 1 to 9 points more of the valence edge, in one made the lowest empty state another band's, and moved the d states' centre up by up to 0.4 eV and the anion's p down by up to 0.6 in the five where those were compared, while another choice of orbitals often changes a share by 10 to 60% of itself."}, "notes": ["Our DFT code projects the states on free atoms' orbitals, made orthogonal by Löwdin's method, and our own script averages over energy, so counts and shares are approximate.", "A shell's centre is the mean energy of the middle 80% of its filled states, over all its element's atoms, and its marks are the means around their 10% and 90% points. Its count includes its share of the bonds, so a formally empty shell has one too.", "What a shell has below the lowest energy that is counted, as in the 2s bands of N, O and F, is left out, so its count can be short.", "Energies are from the valence-band top, and states are counted down to −12 eV, or −17 for Cs 5p. A shell may have gaps between its marks, so its centre is a mean and needn't be a level. Weight in a distant band can pull a mark far out, and the centre too.", "The U lowers the filled states of the shell that it acts on and raises the empty ones, so these figures depend on its size.", "The shares of the highest filled and the lowest empty state are means over any states that are degenerate with them. Those within 0.3 eV can differ, since a flatter band nearby can outweigh that state.", "The rest of the states lies in shells that aren't named, such as most elements' outer s, or in no orbital, as between the atoms. Most metals' empty p shells aren't projected on, so their neighbours' counts and shares take in part of that weight.", "The empty d shell of Cs isn't projected on, so the other atoms' shares take in part of that weight.", "These states are calculated without spin–orbit coupling, which would split Cs 5p.", "The remaining notes are on the crystal's structure and ground state.", "In our tests on five chlorides and bromides, the gap in r²SCAN with a U was up to 1.5 eV too narrow. We have tested no fluoride, whose gap may be several eV too narrow.", "r²SCAN+U can choose the wrong magnetic order, or give one to a crystal that really has none."], "caution": "The crystal's structure or ground state is in some doubt; see the notes after the results.", "structure": {"cell": {"a": 9.609, "c": 3.881}, "sites": [["Cs", "3f", 0.4272, 0, 0], ["Cr", "3g", 0.7746, 0, 0.5], ["F", "3f", 0.7785, 0, 0], ["F", "3g", 0.1676, 0, 0.5], ["F", "6k", 0.1613, 0.7219, 0.5]], "relaxed_in": "r²SCAN+U (U = 1 eV on Cr)", "starting_structure": "a measured one from the Crystallography Open Database"}, "values": {"filled_shells": {"Cs 5p": {"electrons_per_atom": 6.0, "centre_eV": -6.1, "lower_mark_eV": -6.6, "upper_mark_eV": -4.7}, "Cr 3d": {"electrons_per_atom": 3.9, "centre_eV": -2.14, "lower_mark_eV": -5.5, "upper_mark_eV": -0.1}, "F 2p": {"electrons_per_atom": 5.7, "centre_eV": -3.55, "lower_mark_eV": -5.7, "upper_mark_eV": -2.0}}, "shares_within_0.3_eV_of_the_valence_band_top_percent": {"Cr 3d": 65, "F 2p": 31, "the rest": 4}, "shares_within_0.3_eV_of_the_conduction_band_bottom_percent": {"Cr 3d": 81, "F 2p": 9, "the rest": 10}, "shares_of_the_highest_filled_state_percent": {"Cr 3d": 64, "F 2p": 32, "the rest": 4}, "shares_of_the_lowest_empty_state_percent": {"Cr 3d": 82, "F 2p": 7, "the rest": 11}}, "ground_state": {"method": "r²SCAN+U", "program": "our DFT code", "energy_above_hull_meV_per_atom": 0, "magnetic_order": "antiferromagnetic"}, "notes_on_the_results": {"notes": ["The highest energy at which Cs 5p holds most of the states is −5.63 eV, with no empty range between that and the next filled states.", "The remaining notes are on the crystal's structure and ground state.", "In its magnetic order, a distortion shifts atoms by up to 0.01 Å, which is averaged out in the structure that is given."]}, "run_times": {"this_property": ["Our DFT code, r²SCAN+U single point with density of states (36 atoms, 36 k-points, 7×7×7 k-mesh for the density of states, spin-polarised): 3.1 min on 16 vCPUs (AMD EPYC)."]}}